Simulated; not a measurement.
{"formula": "WO(P2O7)", "space_group": "C2/m", "property": "band gap", "method": {"name": "HSE06, without phonons or spin–orbit coupling, but for the values that name the coupling", "program": "dft", "known_error": "In our tests on 25 oxides of early transition metals to which it gave 2 to 4 eV, HSE06 missed the measured gap, mostly an edge of absorption, by 0.4 eV on average, and was usually too wide."}, "notes": ["The change that spin–orbit coupling makes to the gap is from HSE06 made self-consistent with it.", "Coordinates of k are in the reciprocal axes of the conventional cell."], "values": {"band_gap_eV": 3.62, "gap_type": "direct", "valence_top_at": "zone-boundary point k = (1, 0, 0)", "conduction_bottom_at": "zone-boundary point k = (1, 0, 0)", "least_direct_gap_eV": 3.62, "band_gap_with_spin_orbit_eV": 3.61, "least_direct_gap_with_spin_orbit_eV": 3.61}, "structure": {"cell": {"a": 15.391, "b": 5.148, "c": 6.901, "beta": 102.55}, "sites": [["W", "4i", 0.0996, 0, 0.2943], ["P", "4i", 0.3365, 0, 0.9531], ["P", "4i", 0.3406, 0, 0.3866], ["O", "4i", 0.0126, 0, 0.7554], ["O", "4i", 0.2424, 0, 0.3611], ["O", "4i", 0.2399, 0, 0.8814], ["O", "4i", 0.3733, 0, 0.1872], ["O", "8j", 0.112, 0.2648, 0.1088], ["O", "8j", 0.1141, 0.2621, 0.5012]], "relaxed_in": "r²SCAN+rVV10", "starting_structure": "a calculated one from the Materials Project"}, "ground_state": {"method": "r²SCAN+rVV10", "program": "dft", "energy_above_hull_meV_per_atom": 0, "band_gap_eV": 2.53, "band_gap_with_spin_orbit_eV": 2.52, "magnetic_order": "none"}, "notes_on_the_results": {"notes": ["The valence bands are as high at the zone-boundary point k = (0, 0, 0.5), to within 0.01 eV."]}, "run_times": {"this_property": ["HSE06 single point with band energies, 2 runs (22 atoms): 60 s (16 k-points, bands at 1 k-point) and 98 s (48 k-points, bands at 2 k-points) on 16 vCPUs (Intel Xeon).", "HSE06+SOC single point with band energies (22 atoms, 16 k-points, bands at 1 k-point): 2.1 min on 16 vCPUs (AMD EPYC).", "Together these used 76 vCPU-minutes."]}}